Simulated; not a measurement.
{"formula": "Li2VPN4", "space_group": "I-4", "property": "effective masses", "method": {"name": "r²SCAN without spin–orbit coupling or phonons, as the bare bands' conductivity masses, averaged over each edge's carriers at 300 K", "program": "The DFT code and BoltzTraP2 26.3.1", "known_error": "In our tests against HSE06 with spin–orbit coupling, r²SCAN's mean masses were 8% off for the electrons of 12 semiconductors and 13% off for the holes of nine, which were mostly too light."}, "notes": ["A carrier's mass is the harmonic mean over directions.", "The distance to the next band is the least at one k-point, among the states within 0.1 eV of the edge.", "Coordinates of k are in the reciprocal axes of the conventional cell.", "The remaining notes are on the crystal's structure and ground state.", "The gap in r²SCAN is typically 20 to 30% too narrow, by our tests."], "structure": {"cell": {"a": 4.576, "c": 7.958}, "sites": [["Li", "2a", 0, 0, 0], ["Li", "2c", 0, 0.5, 0.25], ["V", "2b", 0, 0, 0.5], ["P", "2d", 0, 0.5, 0.75], ["N", "8g", 0.1776, 0.2669, 0.6305]], "relaxed_in": "r²SCAN", "starting_structure": "a calculated one from the Alexandria database"}, "values": {"electron_mass_mₑ": 1.3, "electron_masses_by_direction_mₑ": {"in the ab plane": 1.4, "along c": 1.1}, "electron_density_of_states_mass_mₑ": 1.3, "effective_density_of_conduction_states_at_300_K_per_cm3": 3.6e+19, "conduction_bottom_at": "zone-boundary point k = (0, 0, 1)", "distance_to_the_next_conduction_band_eV": 0.86, "hole_mass_mₑ": 2.2, "hole_masses_by_direction_mₑ": {"in the ab plane": 2.5, "along c": 1.7}, "hole_density_of_states_mass_mₑ": 5.5, "effective_density_of_valence_states_at_300_K_per_cm3": 3.2e+20, "valence_top_at": "near k = (0.59, 0.03, 0)", "distance_to_the_next_valence_band_eV": 0.49}, "ground_state": {"method": "r²SCAN", "program": "dft", "energy_above_hull_meV_per_atom": 40, "magnetic_order": "none"}, "run_times": {"this_property": ["r²SCAN single point with band energies, 6 runs (8 atoms, 5×5×5 k-mesh): from 6 s (bands at 1 k-point) to 19 s (bands at 283 k-points) on 4 vCPUs (Intel Xeon), summing to 71 s.", "BoltzTraP2, band interpolation and Boltzmann transport (8 atoms, 4 bands, 592 irreducible k-points): 7 s on 4 vCPUs (AMD EPYC).", "Together these used 5.2 vCPU-minutes."]}}